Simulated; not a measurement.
{"formula": "CsNaAgAs", "space_group": "P2_1/m", "property": "refractive index and optical absorption", "method": {"name": "r²SCAN+rVV10 by independent particles, moved to HSE06's gap, without excitons, local fields, phonons or spin–orbit coupling", "program": "dft", "known_error": "In our tests on 54 crystals with direct gaps over 1.2 eV, it missed the refractive index measured below the gap by 3% on average, while Abbe numbers were about a quarter too high, and absorption near the edge was often only half the measured."}, "notes": ["The onsets share the error of HSE06's gap. In our tests on 80 compounds of Cu or Ag, HSE06 missed the measured gap by 0.35 eV on average, and was usually too narrow."], "caution": "The crystal's structure or ground state is in some doubt; see the notes after the results.", "values": {"refractive_index_at_long_wavelengths": 2.67, "electronic_permittivity": 7.15, "refractive_index_at_589_nm": 3.2, "refractive_index_at_589_nm_by_polarisation": {"at 36° from a": 2.84, "along b": 3.48, "at 44° from c": 3.36}, "birefringence_at_long_wavelengths": 0.534, "birefringence_at_589_nm": 0.635, "abbe_number": null, "onset_of_direct_absorption_at_1_per_μm_eV": 1.69, "onset_above_band_gap_eV": 0.31, "onset_of_direct_absorption_at_10_per_μm_eV": 1.88, "direct_absorption_at_589_nm_per_μm": 17, "efficiency_of_an_ideal_solar_cell_0.5_μm_thick_by_direct_absorption_percent": 22.2}, "structure": {"cell": {"a": 6.619, "b": 5.608, "c": 6.867, "beta": 98.11}, "sites": [["Cs", "2e", 0.2087, 0.25, 0.5481], ["Na", "2e", 0.4312, 0.25, 0.0957], ["Ag", "2a", 0, 0, 0], ["As", "2e", 0.7214, 0.25, 0.8045]], "relaxed_in": "r²SCAN+rVV10", "starting_structure": "a calculated one from the Open Quantum Materials Database"}, "ground_state": {"method": "r²SCAN+rVV10", "program": "dft", "energy_above_hull_meV_per_atom": 33, "magnetic_order": "none"}, "notes_on_the_results": {"notes": ["Every transition is moved up by 0.34 eV, which makes the least direct gap 1.69 eV, as in HSE06. The band gap in HSE06 is 1.38 eV, and without phonons nothing is absorbed between the two.", "The transition across r²SCAN+rVV10's least direct gap, at Γ, is allowed: its Kane energy 2|p|²/m is 3.69 eV, as a mean over polarisations.", "Some polarisation reaches 1 per μm at 1.69 eV, and at 1.95 eV all of them do, a spread of 0.26 eV. The first polarisation lies along b and the last at 35° from a, 90° apart.", "Up to 9 eV, the mean ε₂, smoothed by 0.1 eV, has a peak of 9.7 at 3.4 eV.", "Light of 589 nm lies above the direct gap, so the index there is the real part of a complex one, which we haven't tested and which can change fast with the wavelength. The mean index doesn't rise from 656 nm to 486, where it is 3.50 and 3.12, so it has no Abbe number.", "Sunlight (AM1.5G) offers 33.7 mA/cm² above the band gap of 1.38 eV, of which a film 500 nm thick on a mirror, with no reflection at its front, absorbs 22.5 by direct transitions. With only the radiative loss of a perfect absorber with that gap, a film's efficiency would be 22.2%. With so indirect a gap a real film also absorbs with a phonon's help, as silicon does, and could be far more efficient.", "The remaining notes are on the crystal's structure and ground state.", "At its size, the gap in r²SCAN+rVV10 is typically 20 to 40% too narrow, by our tests, and can be under half the real one."]}, "run_times": {"this_property": ["HSE06 single point with band energies (8 atoms, 54 k-points, bands at 6 k-points): 17 s on 16 vCPUs (Intel Xeon).", "r²SCAN+rVV10 single point with independent-particle optics (8 atoms, 72 k-points, 97 bands, k·p interpolation between the k-points): 65 s on 4 vCPUs (Intel Xeon).", "r²SCAN+rVV10 single point with independent-particle optics (8 atoms, 72 k-points, 1 k-point for the optics, 14 empty bands): 34 s on 4 vCPUs (Intel Xeon).", "Together these used 11 vCPU-minutes."]}}